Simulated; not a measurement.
{"property": "segregation of a dopant, solute or vacancy to a planar fault", "host": "Ru", "host_structure": "hcp", "fault": "I1 stacking fault on (0 0 0 1)", "guest": "Os on a site of Ru", "series": ["Guests on sites of Ru at the I1 stacking fault on (0 0 0 1) in hcp Ru"], "definition": "A segregation energy is that of the cell with the guest at a site, less that with it at the reference, 10.7 Å from the fault's middle. A negative one means that the fault binds the guest.", "method": "r²SCAN, with plane waves and PAW, in a fixed periodic cell of 132 sites, in which the faults lie 23 Å apart and the guest 9.4 Å from its images. The learned potential PET-MAD, which knows no charge, relaxed 15 starts, with the guest or its neighbours pushed off each site. r²SCAN relaxed every atom, from each ideal site, keeping each start's symmetry. The plane waves faded out smoothly about a cutoff of 540 eV, with Gaussian smearing of 0.2 eV, and energies are taken to zero width. It was relaxed on 4×4×1 k-points, and its energy is on 7×7×2. The DFT code's search for lower electronic states ran on each final structure, on the coarser mesh, and included magnetic ones. PBEsol and RPBE repeated the main sites as single points on r²SCAN's structures, at 360 and 360 eV. The structures were scaled by 0.996 for PBEsol and 1.011 for RPBE, which brings the pure host to that functional's own volume. There is no spin–orbit coupling, and no vibration or temperature. Neighbours are listed out to 3.22 Å, or to 1.22 times the nearest one's distance if that is more.", "known_errors": "No segregation energy has been checked directly. The changes that they imply in an intrinsic fault's energy missed their check against four measured alloys of Cu and Ag, with 5 to 10% of solute: all fell, as measured, but the median error was 75% (8 mJ/m²), and the three of Cu fell too far. Wider or longer cells, or denser k-meshes, moved the energies of ten substitutional solutes in nonmagnetic elemental metals by 0.005 eV (5%) on average, and at most by 0.02. Larger cells weren't tried in compounds. A search with three times the starts and no symmetry changed one of 13 cases drawn at random, none of them an interstitial, by over 0.01 eV. That was Ni in TiN, by 0.06, which can leave its site in several directions. A metal's expansion is an estimate, corrected by the finer mesh's stress and a guessed stiffness, and can differ by 0.05 Å from its relaxed structure's.", "segregation_energy_on_the_site_nearest_the_fault's_middle_eV": {"r2SCAN": 0.014, "PBEsol": 0.009, "RPBE": 0.016}, "agreement": "A method is within 0.01 of zero, so the sign is unsure. They span 0.007, or 54% of their mean size.", "lowest_site_near_the_fault": {"height_ang": -4.28, "segregation_energy_eV": {"r2SCAN": -0.007, "PBEsol": -0.006, "RPBE": -0.007}}, "sites": [{"height_ang": 0.0, "segregation_energy_eV": {"r2SCAN": 0.014, "PBEsol": 0.009, "RPBE": 0.016}, "r2SCAN": {"without_the_guest": {"stacking": "cubic", "neighbours_ang": "6 Ru at 2.673, 6 Ru at 2.704", "bader_charge_e": -0.01}, "neighbours_ang": "6 Ru at 2.674, 6 Ru at 2.701", "move_off_the_site_ang": 0.0, "bader_charge_e": -0.14, "segregation_on_the_coarser_mesh_eV": 0.021}}, {"height_ang": -2.17, "segregation_energy_eV": {"r2SCAN": 0.007, "PBEsol": 0.006, "RPBE": 0.007}, "r2SCAN": {"without_the_guest": {"stacking": "hexagonal", "neighbours_ang": "3 Ru at 2.622, 3 Ru at 2.673, 6 Ru at 2.704", "bader_charge_e": 0.0}, "neighbours_ang": "3 Ru at 2.623, 3 Ru at 2.669, 6 Ru at 2.704", "move_off_the_site_ang": 0.01, "bader_charge_e": -0.12, "segregation_on_the_coarser_mesh_eV": 0.006}}, {"height_ang": -4.28, "segregation_energy_eV": {"r2SCAN": -0.007, "PBEsol": -0.006, "RPBE": -0.007}, "r2SCAN": {"without_the_guest": {"stacking": "hexagonal", "neighbours_ang": "3 Ru at 2.622, 3 Ru at 2.643, 6 Ru at 2.704", "bader_charge_e": 0.01}, "neighbours_ang": "3 Ru at 2.623, 3 Ru at 2.644, 6 Ru at 2.704", "move_off_the_site_ang": 0.01, "bader_charge_e": -0.1, "segregation_on_the_coarser_mesh_eV": -0.002}}, {"height_ang": -8.55, "segregation_energy_eV": {"r2SCAN": 0.012}, "r2SCAN": {"without_the_guest": {"stacking": "hexagonal", "neighbours_ang": "3 Ru at 2.641, 3 Ru at 2.649, 6 Ru at 2.704", "bader_charge_e": 0.0}, "neighbours_ang": "1 Ru at 2.637, 2 Ru at 2.642, 3 Ru at 2.649, 6 Ru at 2.705", "move_off_the_site_ang": 0.01, "bader_charge_e": -0.12, "segregation_on_the_coarser_mesh_eV": 0.011}}, {"height_ang": -10.68, "role": "the reference", "stands_at_eV": 0.0, "r2SCAN": {"without_the_guest": {"stacking": "hexagonal", "neighbours_ang": "6 Ru at 2.640, 6 Ru at 2.704", "bader_charge_e": 0.0}, "neighbours_ang": "3 Ru at 2.638, 3 Ru at 2.642, 6 Ru at 2.704", "move_off_the_site_ang": 0.0, "bader_charge_e": -0.11}}], "change_in_the_fault's_energy_for_each_percent_of_those_sites_mJ_per_m2": {"about": "It's an estimate for dilute guests spread at random, with no segregation. One part sums the energies on the 5 atomic planes of Ru nearest the fault, and is uncertain by about 1.5, from the reference alone. The other is from the fault's own stress, as each per cent changes the lattice by +0.013%, taken as alike along all axes.", "r2SCAN": 0.5, "its_parts": {"from_the_sites": 0.4, "from_the_lattice": 0.2}}, "relaxation_volume_at_the_reference_from_the_cell's_pressure_r2SCAN_ang3": 0.5, "clean_fault_r2SCAN": {"energy_mJ_per_m2": 353, "expansion_along_the_normal_ang": 0.04, "volume_for_each_site_ang3": 13.52}, "perfect_crystal_r2SCAN": {"space_group": "P6_3/mmc (194)", "unstrained_cell_to_which_the_indices_refer": {"a_ang": 2.704, "b_ang": 2.704, "c_ang": 4.263, "alpha": 90.0, "beta": 90.0, "gamma": 120.0}, "bulk_modulus_at_fixed_shape_and_sites_GPa": 338}, "structures_r2SCAN": {"about": "The atoms are those nearest the guest, in Å from it, with z along the fault's normal.", "cell_ang": [[8.113, -4.684, 0.0], [0.0, 9.368, 0.0], [-1.352, 0.781, 23.483]], "at_a_height_of_0.0_ang": ["Os 0.000 0.000 0.000", "Ru 0.004 1.560 -2.171", "Ru 1.349 0.784 2.171", "Ru -1.349 -0.784 -2.171", "Ru -0.004 -1.560 2.171", "Ru -1.358 0.784 2.170", "Ru 1.358 -0.784 -2.170", "Ru 1.351 2.339 0.000", "Ru 2.701 0.000 0.000", "Ru -1.351 -2.339 0.000", "Ru 1.351 -2.339 0.000", "Ru -2.701 0.000 0.000", "Ru -1.351 2.339 0.000", "Ru 2.702 -1.560 2.173", "Ru -2.702 1.560 -2.173", "Ru -0.005 3.128 2.173", "Ru 2.711 1.560 -2.173", "Ru -2.711 -1.560 2.173", "Ru 0.005 -3.128 -2.173", "Ru 0.006 -0.004 -4.278", "Ru -0.006 0.004 4.278", "Ru 1.347 -3.900 2.170", "Ru -1.347 3.900 -2.170", "Ru 1.356 3.900 -2.171", "Ru 2.699 3.125 2.171", "Ru -2.699 -3.125 -2.171", "Ru -1.356 -3.900 2.171", "Ru 2.709 -3.125 -2.171", "Ru 4.061 -0.783 -2.171", "Ru -4.061 0.783 2.171"], "at_the_reference": ["Os 0.000 0.000 0.000", "Ru -1.349 0.779 2.128", "Ru 1.350 0.784 -2.127", "Ru -0.004 -1.561 -2.127", "Ru 1.359 0.779 2.128", "Ru 0.005 -1.566 2.128", "Ru -1.358 0.784 -2.127", "Ru 1.350 2.343 0.000", "Ru 2.704 -0.003 0.000", "Ru -1.355 -2.340 0.000", "Ru 1.355 -2.341 0.000", "Ru -2.704 -0.003 0.000", "Ru -1.350 2.344 0.000", "Ru 2.703 -1.561 -2.131", "Ru -2.702 -1.566 2.132", "Ru 0.005 3.123 2.132", "Ru -2.711 -1.560 -2.131", "Ru -0.004 3.128 -2.131", "Ru 2.712 -1.566 2.132", "Ru -0.009 0.005 -4.257", "Ru 0.004 -0.002 4.268", "Ru -4.051 0.777 2.129", "Ru -2.699 3.119 2.129", "Ru 4.052 0.783 -2.128", "Ru 1.348 -3.900 -2.128", "Ru 2.700 3.124 -2.128", "Ru -1.356 -3.900 -2.128", "Ru 2.709 3.119 2.129", "Ru -1.347 -3.906 2.129", "Ru 1.357 -3.906 2.129"]}, "run_times": ["r²SCAN relaxation of the perfect crystal, in the DFT code (2 atoms): 19 s on 8 vCPUs (AMD EPYC).", "r²SCAN relaxation of a fault, with single points of it and of the perfect crystal, in the DFT code (11 atoms): 214 s on 16 vCPUs (AMD EPYC).", "a search of a guest's sites and forms on the learned potential PET-MAD (132 atoms): 46 s on 16 vCPUs (AMD EPYC).", "r²SCAN runs of the wide cell without a guest, in the DFT code, 2 runs (132 atoms): 155 to 324 s each on 16 vCPUs (AMD EPYC).", "r²SCAN relaxation and single point of a guest at one site, in the DFT code, 5 runs (132 atoms): 2,815 to 4,142 s each on 16 vCPUs (AMD EPYC).", "PBEsol search for the perfect crystal's volume, in the DFT code (2 atoms): 7 s on 8 vCPUs (AMD EPYC).", "PBEsol single points on r²SCAN's structures, in the DFT code, 4 runs (132 atoms): 572 to 1,132 s each on 16 vCPUs (AMD EPYC).", "RPBE search for the perfect crystal's volume, in the DFT code (2 atoms): 9 s on 8 vCPUs (AMD EPYC).", "RPBE single points on r²SCAN's structures, in the DFT code, 4 runs (132 atoms): 518 to 1,535 s each on 16 vCPUs (AMD EPYC, Intel Xeon)."]}